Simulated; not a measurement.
{"formula": "HAsTeO5", "space_group": "P2_1/c", "property": "relaxed structure and formation energy", "method": {"name": "r²SCAN+rVV10", "program": "dft", "known_error": "On molecular and organic crystals with hydrogen in our tests, none with a Hubbard U, it put 14 formation energies 0.1 eV per atom below their measured enthalpies, and made volumes 5% too small, on average. Its competing phases and elements may have used any of our builds. Put on one zero, their energies agreed within 0.13 meV per atom in nine of ten, but about one magnetic run in fifty ended in another state."}, "notes": ["The values with spin–orbit coupling rest on a further run, with no atom moved. All the others leave it out.", "The hull is built from a list of measured and predicted phases of these elements, in the same method. Most of those were relaxed by a learned potential and then loosely by DFT, which in a few left the potential's cell as it was.", "A label such as O1 counts that element's sites, in the structure's order.", "The relaxed crystal is itself among the listed phases, one from the Materials Project.", "The gap in r²SCAN+rVV10 is typically 20 to 30% too narrow, by our tests."], "structure": {"cell": {"a": 7.259, "b": 5.995, "c": 9.368, "beta": 102.77}, "sites": [["H", "4e", 0.0668, 0.1684, 0.1715], ["As", "4e", 0.1988, 0.132, 0.4137], ["Te", "4e", 0.3776, 0.6246, 0.5895], ["O", "4e", 0.0205, 0.1292, 0.26], ["O", "4e", 0.1747, 0.148, 0.0203], ["O", "4e", 0.1865, 0.6052, 0.0055], ["O", "4e", 0.4058, 0.1451, 0.3553], ["O", "4e", 0.4188, 0.616, 0.3942]], "relaxed_in": "r²SCAN+rVV10", "before_relaxation": {"source": "a calculated one from the Materials Project", "space_group": "P2_1/c", "cell": {"a": 7.714, "b": 6.066, "c": 10.098, "beta": 103.5}, "sites": [["H", "4e", 0.0602, 0.1932, 0.1944], ["As", "4e", 0.2151, 0.1335, 0.4159], ["Te", "4e", 0.3798, 0.6224, 0.5798], ["O", "4e", 0.0376, 0.1083, 0.2714], ["O", "4e", 0.1853, 0.1435, 0.0137], ["O", "4e", 0.2004, 0.6055, 0.0023], ["O", "4e", 0.4085, 0.1509, 0.3562], ["O", "4e", 0.4251, 0.6197, 0.399]]}}, "values": {"formation_energy_eV_per_atom": -1.188, "energy_above_hull_meV_per_atom": 6, "cohesive_energy_eV_per_atom": 3.96, "band_gap_eV": 3.74, "gap_is_direct": false, "least_direct_gap_eV": 3.87, "density_g_per_cm3": 4.74, "volume_Å3_per_atom": 12.42, "magnetic_order": "none", "formation_energy_with_spin_orbit_eV_per_atom": -1.179, "band_gap_with_spin_orbit_eV": 3.7, "least_direct_gap_with_spin_orbit_eV": 3.83, "dimensions_of_bonding": 1, "is_polar": false, "nearest_neighbours_Å": {"H–O": 0.99, "As–O": 1.67, "Te–O": 1.92}, "neighbours": {"H": "1 O at 0.99 Å, facing 1 O at 1.77 Å (O–H···O 161°)", "As": "4 O (1 at 1.67, 1 at 1.69 and 2 at 1.71 Å) [AsO₄ tetrahedron]", "Te": "5 O at 1.92 to 2.20 Å", "O1": "1 H at 0.99 Å and 1 As at 1.71 Å", "O2, O3 and O4": "1 As at 1.67 to 1.71 Å and 1 Te at 2.07 to 2.20 Å (As–O–Te 127 to 136°)", "O5": "2 Te at 1.92 and 2.05 Å (102° apart)"}, "lowest_mixture_of_other_formulas": [{"formula": "As2Te3O11", "space_group": "P-1", "share_of_atoms": 0.667, "formation_energy_eV_per_atom": -1.201, "structure_is_from": "the Materials Project"}, {"formula": "H5As3O10", "space_group": "P-1", "share_of_atoms": 0.25, "formation_energy_eV_per_atom": -1.202, "structure_is_from": "the Materials Project"}, {"formula": "H2O", "space_group": "R-3", "share_of_atoms": 0.083, "formation_energy_eV_per_atom": -1.067, "structure_is_from": "the Materials Project"}], "energy_above_that_mixture_meV_per_atom": 3}, "notes_on_the_results": {"notes": ["DFT reaches this structure both by itself and after a learned potential has taken the relaxation's first steps. No distortion of lower symmetry was looked for, except any that an order of spins or orbitals brings, so the crystal may be unstable against one.", "Through its 4 O, As shares corners with 3 Te. Through its 5 O, Te shares an edge with 1 Te, and corners with 3 As.", "The strongest bonds, judged by their lengths, form chains, and the shortest contact between those is H–O at 1.77 Å. Between atoms other than H it is O–O at 2.72 Å.", "The formation energy is relative to H₂ molecules, grey As, trigonal Te and O₂ molecules.", "The crystal lies 6 meV per atom above another structure of this formula, one from the Materials Project in space group P2_1/c too, whose strongest bonds, judged by their lengths, form layers. That structure has a formation energy of −1.194 eV per atom and 12.7 Å³ per atom, and is listed with 32 atoms in its primitive cell. On its own mesh of k-points, that structure's gap is 4.0 eV in r²SCAN+rVV10.", "No moments survive from a start with parallel spins.", "The band gap is indirect, from a point near k = (0.37, 0.37, 0.39) to the zone-boundary point k = (0.5, 0, 0). The least direct gap lies at a point near k = (0.4, 0, −0.11). Here k is in the reciprocal axes of the conventional cell."]}, "run_times": {"relaxation_and_ground_state": ["The learned potential PET-MAD, first guess at the structure, which DFT may not use (32 atoms): 17 s on 4 vCPUs (AMD EPYC).", "r²SCAN+rVV10 single point, 2 runs (32 atoms, 24 k-points, spin-polarised): 12 to 14 s each on 16 vCPUs.", "r²SCAN+rVV10 single point (32 atoms, 18 k-points): 12 s on 4 vCPUs (AMD EPYC).", "r²SCAN+rVV10 relaxation, 4 runs (32 atoms): from 11 s (18 k-points, 6 steps) to 25 s (24 k-points, 12 steps) on 16 vCPUs (AMD EPYC), summing to 70 s.", "r²SCAN+rVV10 single point with band energies, 3 runs (32 atoms, 24 k-points): from 11 s (bands at 35 k-points) to 28 s (bands at 86 k-points) on 16 vCPUs (AMD EPYC), summing to 54 s.", "r²SCAN+rVV10+SOC single point with band energies (32 atoms, 18 k-points, bands at 15 k-points): 26 s on 16 vCPUs (AMD EPYC).", "Together these used 49 vCPU-minutes."]}}